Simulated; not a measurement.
{"formula": "Ba2BiScTi2O9", "space_group": "Cmmm", "property": "refractive index and optical absorption", "method": {"name": "r²SCAN by independent particles, moved to HSE06's gap, without excitons, local fields, phonons or spin–orbit coupling", "program": "dft", "known_error": "In our tests on 54 crystals with direct gaps over 1.2 eV, it missed the refractive index measured below the gap by 3% on average, while Abbe numbers were about a quarter too high, and absorption near the edge was often only half the measured."}, "notes": ["If p, d or f levels of Bi form a band edge, spin–orbit coupling mixes them, which can brighten a weak or forbidden transition, though not one that parity forbids, and can shrink the spread between polarisations.", "The onsets share the error of HSE06's gap. In our tests on 25 oxides of early transition metals to which it gave 2 to 4 eV, HSE06 missed the measured gap, mostly an edge of absorption, by 0.4 eV on average, and was usually too wide.", "Coordinates of k are in the reciprocal axes of the conventional cell.", "The remaining notes are on the crystal's structure and ground state.", "With spin–orbit coupling a gap in r²SCAN is usually too narrow, so it needn't be nearer the real one than the gap without."], "caution": "Some of these results are doubtful; see the notes after them.", "structure": {"cell": {"a": 5.712, "b": 16.889, "c": 4.007}, "sites": [["Ba", "4i", 0, 0.3331, 0], ["Bi", "2a", 0, 0, 0], ["Sc", "2c", 0.5, 0, 0.5], ["Ti", "4j", 0, 0.1659, 0.5], ["O", "2b", 0.5, 0, 0], ["O", "4f", 0.25, 0.25, 0.5], ["O", "4i", 0, 0.1631, 0], ["O", "8q", 0.2294, 0.0831, 0.5]], "relaxed_in": "r²SCAN", "starting_structure": "a calculated one from the Alexandria database"}, "values": {"refractive_index_at_long_wavelengths": 2.37, "electronic_permittivity": 5.63, "refractive_index_at_589_nm": 2.48, "refractive_index_at_589_nm_by_polarisation": {"along a": 2.47, "along b": 2.49, "along c": 2.47}, "birefringence_at_long_wavelengths": 0.025, "birefringence_at_589_nm": 0.028, "abbe_number": 18, "onset_of_direct_absorption_at_1_per_μm_eV": 3.98, "onset_above_band_gap_eV": 0.51, "onset_of_direct_absorption_at_10_per_μm_eV": 4.15, "direct_absorption_at_589_nm_per_μm": 0, "efficiency_of_an_ideal_solar_cell_0.5_μm_thick_by_direct_absorption_percent": 0.1}, "ground_state": {"method": "r²SCAN", "program": "dft", "energy_above_hull_meV_per_atom": 87, "magnetic_order": "none"}, "notes_on_the_results": {"notes": ["Every transition is moved up by 1.00 eV, which makes the least direct gap 3.79 eV, as in HSE06. The band gap in HSE06 is 3.48 eV, and without phonons nothing is absorbed between the two.", "The transition across r²SCAN's least direct gap, at a point near k = (0.06, 0.13, 0.5), is weak: its Kane energy 2|p|²/m is 0.04 eV, as a mean over polarisations (0.00 along a, 0.00 along b and 0.11 along c). The first transition at that point whose mean Kane energy is 1 eV or more lies 0.51 eV higher.", "Some polarisation reaches 1 per μm at 3.91 eV, and at 4.04 eV all of them do, a spread of 0.13 eV. By axis, it is first reached at 4.01 eV along a, 4.04 eV along b and 3.91 eV along c.", "Up to 11 eV, the mean ε₂, smoothed by 0.1 eV, has peaks of 8.7 at 5.1 eV and 5.5 at 7.8 eV.", "Spin–orbit coupling, which is left out, narrows the least direct gap by 0.63 eV, and may move the onsets by as much. A solar cell's efficiency could be far from this one.", "The remaining notes are on the crystal's structure and ground state.", "Without spin–orbit coupling, a wide gap in r²SCAN of an oxide of Bi is typically within about 10% of the measured edge of absorption."]}, "run_times": {"this_property": ["HSE06 single point with band energies (15 atoms, 48 k-points, bands at 7 k-points): 20 s on 16 vCPUs (AMD EPYC).", "r²SCAN single point with independent-particle optics (15 atoms, 105 k-points, 130 bands, k·p interpolation between the k-points): 65 s on 4 vCPUs (AMD EPYC).", "r²SCAN single point with independent-particle optics (15 atoms, 105 k-points, 1 k-point for the optics, 49 empty bands): 21 s on 4 vCPUs (AMD EPYC).", "Together these used 11 vCPU-minutes."]}}